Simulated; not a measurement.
{"formula": "La2GdMg3Rh2Pt", "space_group": "Amm2", "property": "orbital make-up of the electronic states", "method": {"name": "r²SCAN, with Löwdin's projections of the states", "program": "our DFT code", "known_error": "In our tests on 61 crystals, our DFT code and VASP agreed within 0.05 eV on a centre and 1 point on a share nine times in ten, but another choice of orbitals often changes a share by 10 to 60% of itself, and typically moves a centre by 0.1 eV, or by 0.3 for an early metal's d and 0.7 for a metal's p."}, "notes": ["Our DFT code projects the states on free atoms' orbitals, made orthogonal by Löwdin's method, and our own script averages over energy, so counts and shares are approximate.", "A shell's centre is the mean energy of the middle 80% of its filled states, over all its element's atoms, and its marks are the means around their 10% and 90% points. Its count includes its share of the bonds, so a formally empty shell has one too.", "r²SCAN puts Gd's filled 4f states about 3 eV too high, and its empty ones too low.", "Energies are from the Fermi level, and states are counted down to −12 eV, or −17 for La 5d and Gd 5d. A shell may have gaps between its marks, so its centre is a mean and needn't be a level. Weight in a distant band can pull a mark far out, and the centre too.", "Densities of states are of both spins, and are converged to about 5%, except beside narrow peaks and in dips. Those at the Fermi level are averaged over about 0.1 eV, so beside a steep edge they take in its tail.", "The rest of the states lies in shells that aren't named, such as most elements' outer s, or in no orbital, as between the atoms. Most metals' empty p shells aren't projected on, so their neighbours' counts and shares take in part of that weight.", "The d shells of La and Gd are wide enough to take in part of the neighbours' states, so their weight in the filled states and at the Fermi level can be too high.", "The f shell of La is empty in the free atom, so its count is mixed in from other states, and its weight in the filled states and at the Fermi level depends much on the projection.", "These states are calculated without spin–orbit coupling, which would split Gd 4f and Pt 5d.", "The remaining notes are on the crystal's structure and ground state.", "r²SCAN can choose the wrong magnetic order in a metal."], "caution": "The crystal's structure or ground state is in some doubt; see the notes after the results.", "values": {"filled_shells": {"La 5d": {"electrons_per_atom": 2.4, "centre_eV": -2.2, "lower_mark_eV": -4.0, "upper_mark_eV": -0.4}, "La 4f": {"electrons_per_atom": 0.2, "centre_eV": -1.78, "lower_mark_eV": -3.1, "upper_mark_eV": -0.3}, "Gd 5d": {"electrons_per_atom": 2.2, "centre_eV": -2.18, "lower_mark_eV": -4.0, "upper_mark_eV": -0.3}, "Gd 4f": {"electrons_per_atom": 7.0, "centre_eV": -5.44, "lower_mark_eV": -5.5, "upper_mark_eV": -5.4}, "Rh 4d": {"electrons_per_atom": 8.5, "centre_eV": -2.29, "lower_mark_eV": -3.0, "upper_mark_eV": -1.5}, "Pt 5d": {"electrons_per_atom": 9.3, "centre_eV": -3.49, "lower_mark_eV": -4.3, "upper_mark_eV": -2.6}}, "states_at_the_fermi_level_per_eV_per_atom": 0.56, "mean_states_per_eV_per_atom_in_ranges_from_the_fermi_level": {"−1.5 to 0 eV": 0.46, "−0.3 to 0 eV": 0.5, "0 to 0.3 eV": 0.63, "0 to 1.5 eV": 0.71}, "shares_at_the_fermi_level_percent": {"La 5d": 35, "Gd 5d": 17, "Rh 4d": 11, "La 4f": 4, "Pt 5d": 2, "Gd 4f": 1, "the rest": 31}, "states_at_the_fermi_level_per_eV_per_atom_of_its_element": {"La 5d": 0.87, "La 4f": 0.091, "Gd 5d": 0.83, "Gd 4f": 0.035, "Rh 4d": 0.26, "Pt 5d": 0.12}}, "structure": {"cell": {"a": 4.107, "b": 13.163, "c": 7.41}, "sites": [["La", "4d", 0, 0.2099, 0], ["Gd", "2a", 0, 0, 0.3724], ["Mg", "2b", 0.5, 0, 0.0294], ["Mg", "4e", 0.5, 0.1161, 0.6643], ["Rh", "4e", 0.5, 0.1646, 0.2839], ["Pt", "2a", 0, 0, 0.78]], "relaxed_in": "r²SCAN", "starting_structure": "a calculated one from the Open Quantum Materials Database"}, "ground_state": {"method": "r²SCAN", "program": "our DFT code", "energy_above_hull_meV_per_atom": 4, "magnetic_order": "ferromagnetic", "kind_of_order_is_decided_in_this_method": false}, "notes_on_the_results": {"notes": ["Within 1.5 eV of the Fermi level the density of states, per eV and atom and averaged over about 0.1 eV, is highest (1.07) at the upper end of that range. Within 1.5 eV of the Fermi level it is lowest (0.29) at −1.25 eV.", "The remaining notes are on the crystal's structure and ground state.", "The magnetic order is undecided, since the lowest states are too close to rank with confidence."]}, "run_times": {"this_property": ["Our DFT code, r²SCAN single point with density of states, 2 runs (9 atoms, 1,600-point k-mesh for the density of states, spin-polarised): 93 s (324 k-points) and 4.3 min (1,053 k-points) on 16 vCPUs."]}}